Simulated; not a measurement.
{"formula": "Ca6AlN5", "space_group": "P6_3/mcm", "property": "refractive index and optical absorption", "method": {"name": "r²SCAN by independent particles, moved to HSE06's gap, without excitons, local fields, phonons or spin–orbit coupling", "program": "dft", "known_error": "In our tests on 54 crystals with direct gaps over 1.2 eV, it missed the refractive index measured below the gap by 3% on average, while Abbe numbers were about a quarter too high, and absorption near the edge was often only half the measured."}, "notes": ["The onsets share the error of HSE06's gap. In our tests on 150 semiconductors to which it gave 1 to 4 eV, HSE06 missed the measured gap by 0.3 eV on average, and was up to about 1 eV too narrow in ionic ones."], "caution": "Some of these results are doubtful; see the notes after them.", "structure": {"cell": {"a": 6.282, "c": 12.116}, "sites": [["Ca", "12k", 0.4132, 0, 0.1232], ["Al", "2a", 0, 0, 0.25], ["N", "4d", "1/3", "2/3", 0], ["N", "6g", 0.7118, 0, 0.25]], "relaxed_in": "r²SCAN", "starting_structure": "a guess, made by putting other elements into another crystal's structure, and relaxing or resizing it with learned potentials"}, "values": {"refractive_index_at_long_wavelengths": 2.2, "electronic_permittivity": 4.82, "refractive_index_at_589_nm": 2.46, "refractive_index_at_589_nm_by_polarisation": {"across c": 2.51, "along c": 2.34}, "birefringence_at_long_wavelengths": 0.034, "birefringence_at_589_nm": 0.165, "abbe_number": null, "onset_of_direct_absorption_at_1_per_μm_eV": 2.11, "onset_above_band_gap_eV": 0.62, "onset_of_direct_absorption_at_10_per_μm_eV": 2.97, "direct_absorption_at_589_nm_per_μm": 0.9, "efficiency_of_an_ideal_solar_cell_0.5_μm_thick_by_direct_absorption_percent": 13.2}, "ground_state": {"method": "r²SCAN", "program": "dft", "energy_above_hull_meV_per_atom": 8, "magnetic_order": "none"}, "notes_on_the_results": {"notes": ["Every transition is moved up by 0.67 eV, which makes the least direct gap 1.77 eV, as in HSE06. The band gap in HSE06 is 1.50 eV, and without phonons nothing is absorbed between the two.", "The transition across r²SCAN's least direct gap, at Γ, is forbidden or nearly so: its Kane energy 2|p|²/m is under 0.01 eV. The first transition at that point whose mean Kane energy is 1 eV or more lies 2.57 eV higher.", "Direct absorption that is under 1 per μm, but can still matter in a thick piece, begins at the least direct gap of 1.77 eV.", "Some polarisation reaches 1 per μm at 2.09 eV, and at 2.34 eV all of them do, a spread of 0.25 eV. By axis, it is first reached at 2.09 eV across c and 2.34 eV along c.", "Up to 9 eV, the mean ε₂, smoothed, has peaks of 1.8 at 3.1 eV and 6.3 at 6.4 eV.", "Light of 589 nm lies above the direct gap, so the index there is the real part of a complex one, which we haven't tested and which can change fast with the wavelength. The mean index rises by 0.1208 from 656 to 486 nm, for an Abbe number of 12.1, which doesn't count, since the crystal absorbs at or near those wavelengths.", "Sunlight (AM1.5G) offers 29.1 mA/cm² above the band gap of 1.50 eV, of which a film 500 nm thick on a mirror, with no reflection at its front, absorbs 12.2 by direct transitions. With only the radiative loss of a perfect absorber with that gap, a film's efficiency would be 13.2%.", "The remaining notes are on the crystal's structure and ground state.", "At its size, the gap in r²SCAN is typically 20 to 40% too narrow, by our tests, and can be under half the real one."]}, "run_times": {"this_property": ["HSE06 single point with band energies (24 atoms, 75 k-points, bands at 5 k-points): 53 s on 16 vCPUs (AMD EPYC).", "r²SCAN single point with independent-particle optics, 2 runs (24 atoms, 108 k-points): 22 s (1 k-point for the optics, 93 empty bands) and 10 min (143 empty bands) on 4 vCPUs (AMD EPYC).", "Together these used 56 vCPU-minutes."]}}